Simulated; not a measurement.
{"conductor": "Ti (hcp)", "space_group": "P6_3/mmc (194)", "shape": "a free-standing wire along [10-10]", "atoms_in_the_bare_cut's_repeat": "Ti14", "nominal_diameter_nm_at_r²SCAN's_lattice": 0.78, "series": ["The wires of Ti (hcp) along [10-10]", "Conductors' bare wires of about 0.8 nm in diameter"], "about": "The ballistic conductance counts the channels that are open along the current, with the atoms at rest. It's the most that this perfect periodic structure could pass, with ideal contacts, and isn't a resistivity: a real line conducts far less once it's longer than a mean free path, and roughness can scatter its surface's states most.", "method": "Plane-wave PAW DFT in VASP, in r²SCAN, PBEsol and RPBE, at 450 eV, with the datasets Ti_pv, about 11 Å of vacuum and no dipole correction. The structure is r²SCAN's, and in PBEsol and RPBE it's scaled evenly to that method's own bulk volume, without being relaxed again. The self-consistent run, which gives the work function, has a Gaussian smearing of 0.06 eV, and k-points that span 60 Å or more. In its fixed potential we took the bands and their slopes at 39 k-points in r²SCAN, on a mesh that is 3 times as fine near the Fermi level. Our own script then continued each level linearly across its cell of that mesh, found the chemical potential at 300 K, and averaged the number of open channels over the electrons' energies. The bulk's values are calculated likewise, along the same direction. The nominal diameter and cross-section are those of a cylinder that holds the conductor's atoms at the bulk's mean volume for an atom. The excess energy is at 0 K, over as much of the bulk crystal as its atoms make. 1 fΩ m² is 10⁻¹⁵ Ω m², and one quantum is 77.5 µS.", "structure_found_by": "Of the round cuts of about this diameter through the crystal, we took the one that breaks the fewest bonds for its girth, by a count of bonds and not by DFT. It keeps r²SCAN's bulk lattice along its axis, in the shortest repeat. PBEsol relaxed all its atoms, both as cut and from a shaken start with no symmetry. The shaken one ended no lower, to within 6 meV, so r²SCAN then relaxed the other. Longer repeats and other packings weren't searched, so it needn't be the lowest form, and a real wire might reconstruct or break up. r²SCAN's relaxation has 0.1 eV of smearing, and k-points that span 80 Å or more. With those it also tried a start with parallel moments and one with mixed signs. The cell is 0.250 eV lower with moments, so it was relaxed again with them, and the other methods start from those. Each method's final run also started from larger moments, whose state is taken, with no further relaxation, if it's over 3 meV lower. r²SCAN was also searched again with its final run's settings, from parallel and mixed moments, and the lowest settled state is taken if it's over 3 meV lower, in that method alone and with no further relaxation. Another magnetic order may be lower still.", "tests": "Our sums gave free electrons' exact conductance within 1% in one, two and three dimensions, but they can miscount at a node or a small gap, usually upwards, unless the mesh there is very fine. Several metals' bulk conductances are within about 1% of those that a second code, our DFT code, gave by another method, and CoSi's and CuAl2's within 3%. A finer mesh moved most tested bulks' by at most about 1%. In six wires, of Cu, Ru, Mo, NiAl, CoSi and NbAs, a cutoff of 600 eV, 5 Å more vacuum or denser k-points in the self-consistent run moved r²SCAN's conductance by at most 1.3%, its excess energy by 0.2% and its work function by 0.09 eV (2%). Two other settings matter more. ", "lab_check": "The conductance hasn't been checked against measurements. The work functions missed our check, on 24 clean faces of ten elements, in films of 1.5 nm or more, against Derry, Kern and Worth's recommended values (as arXiv:1902.07811 quotes them). On average r²SCAN's were 0.28 eV (5.9%) off, PBEsol's 0.20 eV (4.2%) and RPBE's 0.41 eV (8.7%), mostly too low, where our mark was 5%. Their changes between faces were 38 to 43% off, against a mark of 35%, though about 89% had the right sign.", "doubts": ["Some of these results are doubtful; see the notes after them."], "results": {"r²SCAN": {"ballistic_conductance_along": {"[10-10]": {"in_quanta_of_2e2_over_h": 4.04, "per_area_of_the_cross_section_per_fOhm_m2": 0.657, "the_bulk's_per_fOhm_m2": 0.595, "over_the_bulk's": 1.11, "quanta_with_the_chemical_potential_shifted_by_eV": {"-0.2": 6.72, "-0.1": 5.65, "+0.1": 3.47, "+0.2": 3.28}, "percent_in_the_up_spin": 38, "conductivity_over_the_bulk's_if_all_states_had_one_lifetime": 0.96}}, "density_of_states_at_the_chemical_potential_per_eV_and_atom_of_the_conductor": 0.891, "the_bulk's_density_of_states": 0.801, "work_function_eV": 3.75, "excess_energy_eV_per_atom": 1.128, "excess_energy_per_nominal_surface_J_m2": 2.03, "moments_in_the_atoms'_spheres_muB": {"least": -0.54, "most": 0.68, "sum": 1.13}}, "PBEsol": {"lengths_scaled_by": 0.9885, "ballistic_conductance_along": {"[10-10]": {"in_quanta_of_2e2_over_h": 4.99, "per_area_of_the_cross_section_per_fOhm_m2": 0.83, "the_bulk's_per_fOhm_m2": 0.63, "over_the_bulk's": 1.32, "quanta_with_the_chemical_potential_shifted_by_eV": {"-0.2": 7.37, "-0.1": 5.99, "+0.1": 5.15, "+0.2": 5.8}, "percent_in_the_up_spin": 47, "conductivity_over_the_bulk's_if_all_states_had_one_lifetime": 0.871}}, "density_of_states_at_the_chemical_potential_per_eV_and_atom_of_the_conductor": 1.69, "the_bulk's_density_of_states": 0.924, "work_function_eV": 3.68, "excess_energy_eV_per_atom": 1.111, "excess_energy_per_nominal_surface_J_m2": 2.05, "moments_in_the_atoms'_spheres_muB": {"least": 0.01, "most": 0.18, "sum": 2.06}}, "RPBE": {"lengths_scaled_by": 1.0106, "ballistic_conductance_along": {"[10-10]": {"in_quanta_of_2e2_over_h": 4.9, "per_area_of_the_cross_section_per_fOhm_m2": 0.779, "the_bulk's_per_fOhm_m2": 0.601, "over_the_bulk's": 1.3, "quanta_with_the_chemical_potential_shifted_by_eV": {"-0.2": 7.35, "-0.1": 5.26, "+0.1": 6.16, "+0.2": 6.01}, "percent_in_the_up_spin": 47, "conductivity_over_the_bulk's_if_all_states_had_one_lifetime": 0.856}}, "density_of_states_at_the_chemical_potential_per_eV_and_atom_of_the_conductor": 2.2, "the_bulk's_density_of_states": 0.956, "work_function_eV": 3.51, "excess_energy_eV_per_atom": 0.985, "excess_energy_per_nominal_surface_J_m2": 1.74, "moments_in_the_atoms'_spheres_muB": {"least": -0.04, "most": 0.12, "sum": 0.17}}}, "agreement_on_the_conductance_per_area": {"[10-10]": {"range_across_methods_as_percent_of_their_mean": 23, "it_is": "above the bulk's in every method"}}, "inside_the_wire": {"about": "In r²SCAN. The shares of the conductance along [10-10] weigh each state by its projections on the atoms' spheres, which favour d orbitals.", "a_bond_joins_atoms_of_the_ideal_cut_within_A": 3.45, "percent_of_the_bulk's_bonds_lost": 36, "mean_change_in_a_bond's_length_percent": 1.1, "widest_distance_across_between_nuclei_A": 5.3, "percent_of_atoms_that_lost_a_bond": 93, "percent_of_the_conductance_on_those": 96}, "structure_in_r²SCAN": {"repeat_A": [[5.0848, 0.0, 0.0]], "currents'_directions": {"[10-10]": [1.0, 0.0, 0.0]}, "atoms_A": [["Ti", 2.856, 4.65, 8.054], ["Ti", 0.289, 4.65, 8.054], ["Ti", 1.575, 2.377, 9.25], ["Ti", 1.575, 4.751, 5.488], ["Ti", 4.116, 6.059, 5.83], ["Ti", 4.116, 3.428, 5.723], ["Ti", 1.574, 4.55, 10.62], ["Ti", 4.116, 7.281, 8.162], ["Ti", 4.116, 5.872, 10.386], ["Ti", 4.116, 2.019, 7.946], ["Ti", 4.116, 3.241, 10.279], ["Ti", 1.574, 6.922, 6.858], ["Ti", 1.575, 2.479, 6.683], ["Ti", 1.574, 6.821, 9.425]], "their_moments_muB": [0.15, 0.15, 0.66, 0.66, -0.57, -0.57, 0.66, -0.57, -0.57, -0.57, -0.57, 0.66, 0.66, 0.66]}, "notes_on_the_results": {"doubts": ["An atom moved by 1.4 Å from the ideal cut, so this has partly rebuilt itself, and may no longer have the named faces or the crystal's packing.", "A start with moments didn't settle or gave no result, so a lower magnetic state may be missed.", "It has moments in r²SCAN, unlike the bulk in these runs. r²SCAN tends to overestimate a metal's moments, so they may be too large or spurious.", "The methods differ by over half on the largest moment, which is part of their spread.", "In r²SCAN a start from larger moments didn't settle or gave no result."]}, "run_times": ["r²SCAN relaxation of a bulk crystal, in VASP, 2 runs (2 atoms): 20 to 37 s each on 16 vCPUs (Intel Xeon).", "r²SCAN bands of a bulk crystal, in VASP (2 atoms): 178 s on 16 vCPUs (AMD EPYC).", "PBEsol relaxation of a bulk crystal, in VASP, 2 runs (2 atoms): 11 to 24 s each on 16 vCPUs (AMD EPYC, Intel Xeon).", "PBEsol bands of a bulk crystal, in VASP (2 atoms): 70 s on 16 vCPUs (AMD EPYC).", "RPBE relaxation of a bulk crystal, in VASP, 2 runs (2 atoms): 8 to 22 s each on 16 vCPUs (AMD EPYC, Intel Xeon).", "RPBE bands of a bulk crystal, in VASP (2 atoms): 111 s on 16 vCPUs (Intel Xeon).", "PBEsol relaxation of a wire, in VASP, which ended unfinished, 2 runs (14 atoms): 813 to 922 s each on 32 vCPUs (AMD EPYC).", "PBEsol relaxation of a wire, in VASP, 2 runs (14 atoms): 173 to 208 s each on 32 vCPUs (AMD EPYC).", "r²SCAN relaxation of a wire, in VASP, 2 runs (14 atoms): 355 to 2,002 s each on 32 vCPUs (AMD EPYC).", "r²SCAN single point of a wire, in VASP, 4 runs (14 atoms): 371 to 2,907 s each on 32 vCPUs (AMD EPYC, Intel Xeon).", "single point or bands in VASP, with no result, 2 runs: 14,742 to 17,258 s each on 32 vCPUs (AMD EPYC, Intel Xeon).", "r²SCAN bands of a wire, in VASP (14 atoms): 2,784 s on 32 vCPUs (Intel Xeon).", "r²SCAN single point of a bulk crystal, in VASP (2 atoms): 84 s on 16 vCPUs (Intel Xeon).", "PBEsol bands of a wire, in VASP (14 atoms): 1,587 s on 32 vCPUs (Intel Xeon).", "PBEsol single point of a wire, in VASP (14 atoms): 171 s on 32 vCPUs (AMD EPYC).", "PBEsol single point of a bulk crystal, in VASP (2 atoms): 43 s on 16 vCPUs (Intel Xeon).", "RPBE bands of a wire, in VASP (14 atoms): 1,946 s on 32 vCPUs (Intel Xeon).", "RPBE single point of a wire, in VASP (14 atoms): 227 s on 32 vCPUs (AMD EPYC).", "RPBE single point of a bulk crystal, in VASP (2 atoms): 57 s on 16 vCPUs (AMD EPYC)."]}